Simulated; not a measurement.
{"formula": "LaMg2Zn2Sn2", "space_group": "R-3m", "property": "electric field gradients and quadrupole couplings", "method": {"name": "r²SCAN", "program": "dft", "known_error": "In our tests on 74 crystals, 83 quadrupole couplings of various elements lay typically 10% from the measured ones, and within 25% four times in five, though small ones can be far off."}, "notes": ["The gradients are for atoms at rest. Vzz is the tensor's principal value of largest size. A coupling is the size of eQVzz/h, for the isotope's tabulated quadrupole moment Q (Stone, IAEA, INDC(NDS)-0833, 2021).", "Spin–orbit coupling is left out, which can move the gradients at and beside Sn. In our tests it moved some heavy elements' by next to nothing, and Bi's in Bi₂Se₃ by over half."], "caution": "Some of these results are doubtful; see the notes after them.", "values": {"sites": {"La": {"Vzz_1e21_V_per_m2": -0.82, "asymmetry": 0.0, "Vzz_axis": "along c (towards a neighbouring Mg)", "isotope": "139La", "quadrupole_coupling_size_MHz": 4.08, "highest_NQR_line_MHz": 0.875}, "Mg": {"Vzz_1e21_V_per_m2": -0.38, "asymmetry": 0.0, "isotope": "25Mg", "quadrupole_coupling_size_MHz": 1.84, "highest_NQR_line_MHz": 0.552}, "Zn": {"Vzz_1e21_V_per_m2": -1.67, "asymmetry": 0.0, "isotope": "67Zn", "quadrupole_coupling_size_MHz": 4.94, "highest_NQR_line_MHz": 1.48}, "Sn": {"Vzz_1e21_V_per_m2": -7.48, "asymmetry": 0.0}}}, "structure": {"cell": {"a": 4.704, "c": 25.069}, "sites": [["La", "3a", 0, 0, 0], ["Mg", "6c", 0, 0, 0.1381], ["Zn", "6c", 0, 0, 0.447], ["Sn", "6c", 0, 0, 0.2553]], "relaxed_in": "r²SCAN", "starting_structure": "a calculated one from the Alexandria database"}, "ground_state": {"method": "r²SCAN", "program": "dft", "energy_above_hull_meV_per_atom": 119, "magnetic_order": "none"}, "notes_on_the_results": {"notes": ["At La, a coarser mesh of k-points changes the gradient by 11%.", "At Mg, Zn and Sn, a coarser mesh of k-points may change the gradient by up to a quarter, or by 0.04 × 10²¹ V/m² where it is small."]}, "run_times": {"this_property": ["r²SCAN single point with electric field gradients (7 atoms, 2,916 k-points): 8 s on 16 vCPUs (AMD EPYC).", "r²SCAN single point with electric field gradients (7 atoms, 1,323 k-points): 41 s on 4 vCPUs (Intel Xeon).", "Together these used 4.9 vCPU-minutes."]}}